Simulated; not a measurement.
{"material": "amorphous Al₄₅Si₃₆La₁₉ oxide", "family": "silicate, aluminate and oxynitride glasses", "design": {"Al": 45, "Mg": 0, "Sr": 0, "La": 19, "Y": 0, "Sc": 0, "Ta": 0, "Ti": 0, "nitrogen": 0}, "nominal_atomic_percent": {"Al": 16.79, "Si": 13.43, "La": 7.09, "O": 62.69}, "method": "A learned potential (a NEP fitted to r²SCAN) cooled 16 melts of about 402 atoms from 3560 K at 7 K/ps in LAMMPS. Anions were kept from pairing in the melts, and any percentage of N in the name is of the anions. The densities and neighbours are the potential's, at 300 K, over the 16 that stayed amorphous. The mean coordination counts the anions around a cation, which lie within 2.4 Å of Al, 3.2 Å of La and 2.1 Å of Si. The neighbours are counted in the same way. The rest are means over small cells, which the potential quenched faster. r²SCAN in the DFT code relaxed the atoms without spin, in a cell whose volume the potential had set, and HSE06 was run on the result. A gap lies between a cell's highest filled and lowest empty levels at Γ, so tail and defect states count. The formation energy is from the elements' crystals and O₂ and N₂ molecules, with no correction. The quench is many orders of magnitude faster than any real melt's, and the glass has no hydrogen or pores, so a deposited film may be denser or lighter. This composition may crystallise or unmix when it is really melted.", "check_against_measurements": {"summary": "This method's density was compared with 56 measurements on bulk silicate, aluminate and oxynitride glasses, of which 23 were new after the potential's last refit. It was 4% low on average and 11% low at worst, in the only glass with Ta, and a change between two glasses was off by 3.7% (root mean square). Only one glass had Ti, and every one with nitrogen also had Mg, Sr, Sc, Y or La. The number density is the same quantity over the known mean mass, so it has the same errors. No deposited film was compared, and nor was any gap, formation energy or coordination number.", "properties": {"density": {"bar": "met", "least_change_taken_as_resolved": "8%"}, "number density": {"bar": "met", "least_change_taken_as_resolved": "8%"}}}, "density_g_per_cm3": {"mean": 3.41, "standard_error": 0.008}, "atoms_per_nm3": {"mean": 72.873, "standard_error": 0.175}, "mean_coordination": {"mean": 4.697, "standard_error": 0.009}, "formation_energy_ev_per_atom": {"mean": -3.18, "standard_error": 0.006}, "r2scan_gap_ev": {"mean": 4.236, "standard_error": 0.124}, "hse06_gap_ev": {"mean": 5.551, "standard_error": 0.079}, "each_glass_density_g_per_cm3": [3.412, 3.416, 3.443, 3.457, 3.4, 3.39, 3.379, 3.37, 3.393, 3.432, 3.436, 3.366, 3.396, 3.36, 3.457, 3.454], "neighbours": {"Al": {"O": {"number": 4.197, "distance_angstrom": 1.791}}, "La": {"O": {"number": 7.197, "distance_angstrom": 2.593}}, "Si": {"O": {"number": 4.003, "distance_angstrom": 1.632}}}, "small_cells": {"asked": 6, "relaxed": 6, "with_hse06": 6, "whose_relaxation_ended_early": 0, "with_crystalline_order": 0}, "run_times": ["a learned potential's quench at 7 K/ps in LAMMPS, 4 melts to a run, 4 runs (402 atoms): 4,800 to 4,900 s each on 4 vCPUs (AMD EPYC).", "a learned potential's quench of 6 small cells in LAMMPS (83 atoms): 316 s on 4 vCPUs (AMD EPYC).", "r²SCAN relaxation, 6 runs (78 to 83 atoms): 39 to 70 s each on 16 vCPUs (AMD EPYC, Intel Xeon).", "r²SCAN single point, 6 runs (78 to 83 atoms): 8 to 12 s each on 16 vCPUs (AMD EPYC, Intel Xeon).", "HSE06 single point, 6 runs (78 to 83 atoms): 13 to 23 s each on 16 vCPUs (AMD EPYC)."]}